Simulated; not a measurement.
{"formula": "CaTe2", "space_group": "I4/mcm", "property": "Bader charges", "method": {"name": "r²SCAN+rVV10, with Bader's analysis of the density", "program": "our DFT code", "known_error": "In our tests on over 100 crystals, our DFT code's and VASP's mean charges of an element differed by 0.01 e in the median, and by about 0.3 e at most, in perchlorates, where our DFT code's match a calculation with all the electrons."}, "notes": ["A Bader charge is not an oxidation state: in a salt it's usually smaller, and in an alloy it also counts how the atoms share the space.", "Our own script averages the atoms' charges, and gives any maximum of the density on a bond between two like atoms of a non-metal or metalloid to those atoms.", "The values leave out spin–orbit coupling."], "caution": "The crystal's structure or ground state is in some doubt; see the notes after the results.", "values": {"mean_charges_e": {"Ca": 1.46, "Te": -0.73}, "mean_basin_volumes_Å3": {"Ca": 14.7, "Te": 39.1}}, "structure": {"cell": {"a": 6.855, "c": 7.898}, "sites": [["Ca", "4a", 0, 0, 0.25], ["Te", "8h", 0.1438, 0.6438, 0]], "relaxed_in": "r²SCAN+rVV10", "starting_structure": "a calculated one from the Alexandria database"}, "ground_state": {"method": "r²SCAN+rVV10", "program": "our DFT code", "energy_above_hull_meV_per_atom": 46, "magnetic_order": "none"}, "notes_on_the_results": {"notes": ["The remaining notes are on the crystal's structure and ground state.", "Learned potentials relaxed some other structures of this formula and put them higher, and DFT didn't calculate them, so one may still be lower.", "In r²SCAN+rVV10, a gap as narrow as this crystal's is often half the real one, or less."]}, "run_times": {"this_property": ["Our DFT code, r²SCAN+rVV10 single point with Bader charges (6 atoms, 192 k-points): 11 s on 4 vCPUs (AMD EPYC)."]}}